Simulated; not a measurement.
{"formula": "Rh2SnBi", "space_group": "P2_1/c", "property": "Bader charges", "method": {"name": "r²SCAN, with Bader's analysis of the density", "program": "our DFT code", "known_error": "In our tests on over 100 crystals, our DFT code's and VASP's mean charges of an element differed by 0.01 e in the median, and by about 0.3 e at most, in perchlorates, where our DFT code's match a calculation with all the electrons."}, "notes": ["Sites are numbered by element in the order of the structure's list, and are given only where an element's atoms differ by 0.05 e or more.", "A Bader charge is not an oxidation state: in a salt it's usually smaller, and in an alloy it also counts how the atoms share the space.", "Our own script averages the atoms' charges, and gives any maximum of the density on a bond between two like atoms of a non-metal or metalloid to those atoms.", "Electrons between the atoms, as in an electride, count as an atom's unless the density has a maximum there.", "The values leave out spin–orbit coupling."], "structure": {"cell": {"a": 7.933, "b": 6.711, "c": 5.882, "beta": 90}, "sites": [["Rh", "4e", 0.1172, 0.2067, 0.4953], ["Rh", "4e", 0.3658, 0.71, 0.0065], ["Sn", "4e", 0.1215, 0.584, 0.2979], ["Bi", "4e", 0.372, 0.0905, 0.2058]], "relaxed_in": "r²SCAN", "starting_structure": "a calculated one from the Alexandria database"}, "values": {"mean_charges_e": {"Rh": -0.56, "Sn": 0.66, "Bi": 0.45}, "charges_of_unlike_sites_e": {"Rh1": -0.6, "Rh2": -0.52}, "mean_basin_volumes_Å3": {"Rh": 18.9, "Sn": 18.5, "Bi": 21.9}}, "ground_state": {"method": "r²SCAN", "program": "our DFT code", "energy_above_hull_meV_per_atom": 0, "magnetic_order": "none"}, "run_times": {"this_property": ["Our DFT code, r²SCAN single point with Bader charges (16 atoms, 280 k-points): 23 s on 16 vCPUs (Intel Xeon)."]}}